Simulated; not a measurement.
{"property": "hyperfine couplings of a paramagnetic defect, as ESR and ENDOR would see them", "host": "hafnon, HfSiO₄", "formula": "HfSiO4", "defect": "N on a site of O next to Y on a site of Hf", "symbol": "N_O–Y_Hf", "charge": 0, "spin_S": "1", "method": "Every coupling is calculated by DFT, and not measured, in the plane-wave PAW program VASP 6.6.1 (a patched build), with the tensors as in Szász, Hornos, Marsman and Gali (Phys. Rev. B 88, 075202). Each is under its method's name: the screened hybrid HSE06; DD-PBE0, an unscreened hybrid with a share of 1/ε∞ = 0.269 of exact exchange (with ε∞ from r²SCAN in our DFT code); the meta-GGA r²SCAN; or the GGA PBEsol. With less exact exchange a trapped carrier tends to spread further. The cell has 180 sites, on r²SCAN's lattice from our DFT code, with the Γ point alone, a cutoff of 400 eV and the PAW files Hf_sv, N, O, Si_GW and Y_sv. The starting structure and the spin came from an earlier search over sites, shapes and spins, in r²SCAN and HSE06 in our DFT code. HSE06 relaxed it at that spin, aiming at forces under 0.05 eV/Å. Each method was then made self-consistent at that one structure and spin, from HSE06's orbitals. The contact term includes VASP's perturbative term for the core's polarisation at N and O, which VASP finds with a GGA's potential in every method. It leaves out the frozen core's polarisation at Hf, Si and Y. No quadrupole coupling is given for Hf, as the field gradient there depends too much on the PAW file or on spin–orbit coupling. The calculation is scalar-relativistic, with no spin–orbit coupling, and so has no g shift and no orbital term. It has no vibrations either. Nuclear spins, moments and abundances are from EasySpin's table, after Stone (IAEA INDC(NDS)-0658 and 0650).", "lab_check": "For nuclei other than transition-metal guests' own, the method passed its check against 73 measured couplings of 45 centres: HSE06's median error in a coupling's size was 7%, with 65 within 30%. DD-PBE0's was 7%, r²SCAN's 10% and PBEsol's 19%. HSE06's median error in 16 measured quadrupole couplings' sizes was 8%, and 58 of 71 centres had the point group of their source's model. Signs weren't checked, and many of the measured values were read from abstracts or from others' tables. Another 8 measured centres have no finished calculation.", "known_error": "In tests in HSE06 on a few centres, the largest coupling of the atom with the most spin changed by up to 7% in a cell twice as large (5 centres, in SiC, AlN, Si₃N₄ and HfO₂), by up to 3% with a higher cutoff and finer grids (9 centres), and by under 1% when relaxed further (10). In the first two of those tests, weaker couplings changed by up to 11% and 6%. All of those were at the Γ point. For five more centres in smaller cells of InGaZnO₄, In₂O₃ and ZnO, three of them at a mean-value point, the higher cutoff and finer grids changed none by over 4%. In narrower gaps the spin reaches further, and the errors are larger: for Se⁺ in Si, in PBEsol, 512 sites on a mesh changed the nearest Si's coupling by about 20%, and a weaker one by over a factor of two. Each PAW file was tested on a few small radicals or free ions, against all-electron X2C in PySCF in the same functional, with the coupling's operator by our own code. Each isotope below has VASP's error in a for the worst test with s-like spin, and for the worst with pure p or d spin, whose a comes from polarisation alone, where there was such a test. Those errors are percentages of the all-electron HSE06 value, and a positive one lies on the side away from zero. With p or d spin, much of r²SCAN's and PBEsol's difference from HSE06 in a is this error in the core's treatment, so b and the atoms' spins compare the functionals more fairly. The field gradients weren't tested in that way. Quadrupole couplings of B, Zn, Ga, Ge and In may be somewhat off. Searching 61 defects again, with three times the random moves, found a lower state at 7 of their 183 stable charges (4%).", "definitions": "Couplings are for H = S·A·I, with the state's whole spin S, and include the sign of the isotope's magnetic moment. The isotropic part a is the contact term. The axial part b is half of the dipolar principal value of largest size, so an axial tensor has a + 2b along its axis and a − b across it. At g = 2, 28.0 MHz splits a line by 1 mT. Vzz is the electric field gradient's principal value of largest size, and η is |Vxx − Vyy|/|Vzz|. In the methods other than HSE06, b and Vzz are from the principal values whose axes lie nearest to HSE06's. An atom's spin is the net spin, in electrons, of all the space that is nearer to it than to any other atom, so a vacancy's is shared among its neighbours. The parts by angular momentum are those within its PAW sphere, which misses much of a diffuse orbital and can take in some of a neighbour's. Places are in Å from the defect's middle. They and the axes are in the Cartesian frame of the primitive cell below. A small v is a vacancy.", "notes": ["Another state, with S = 0, was relaxed too, and in HSE06 lies 0.23 eV above this one."], "structure_in_HSE06": {"in_words": "One N lies 0.31 Å from a 3-fold site of O, with 1 Si at 1.77 Å, 1 Hf at 2.23 Å and 1 Y at 2.68 Å. One Y lies on an 8-fold site of Hf, with 7 O at 2.19 to 2.38 Å and 1 N at 2.68 Å. Those two atoms are 2.68 Å apart.", "atoms_as_element_x_y_z_spin": ["N 0.00 0.70 -1.14 1.69", "Y 0.00 -0.70 1.14 0.01", "Si 0.00 -0.82 -2.06 0.00", "O 0.01 -2.86 1.45 0.00", "O -2.15 -0.62 0.64 0.01", "O 2.15 -0.61 0.64 0.01", "Hf 0.00 2.80 -0.39 -0.02", "O 0.00 1.54 1.39 0.02", "O -1.26 -0.66 3.07 0.00", "O 1.26 -0.65 3.07 0.00", "O 0.00 -1.90 -0.91 0.04", "O -1.21 2.64 -2.34 0.06", "O 1.21 2.65 -2.34 0.06", "O 1.23 -0.72 -3.08 0.03", "O -1.23 -0.72 -3.08 0.03", "Si 0.00 -0.65 4.08 0.00"]}, "spin_on_all_atoms_by_element": {"HSE06": {"Hf": -0.02, "N": 1.69, "O": 0.32, "Si": 0.0, "Y": 0.01}, "DD-PBE0": {"Hf": -0.02, "N": 1.7, "O": 0.3, "Si": 0.0, "Y": 0.01}, "r²SCAN": {"Hf": -0.02, "N": 1.63, "O": 0.38, "Si": -0.01, "Y": 0.01}, "PBEsol": {"Hf": -0.01, "N": 1.51, "O": 0.48, "Si": 0.0, "Y": 0.01}}, "isotopes": {"¹⁴N": {"I": "1", "γ/2π_MHz/T": 3.078, "Q_barn": 0.02044, "natural_abundance_percent": 99.632, "tests_on_radicals": {"with s-like spin": {"all_electron_a_in_HSE06_MHz": 127, "VASP's_error_percent": {"HSE06": 2, "r²SCAN": 13, "PBEsol": 5}}, "with pure p spin": {"all_electron_a_in_HSE06_MHz": 26.2, "VASP's_error_percent": {"HSE06": 6, "r²SCAN": 67, "PBEsol": 22}}, "VASP's_error_in_b_in_HSE06_percent": 3}}, "⁸⁹Y": {"I": "1/2", "γ/2π_MHz/T": -2.095, "natural_abundance_percent": 100.0, "tests_on_radicals": {"with pure d spin": "none", "with s-like spin": {"all_electron_a_in_HSE06_MHz": -782, "VASP's_error_percent": {"HSE06": 3, "r²SCAN": 4, "PBEsol": 3}}, "VASP's_error_in_b_in_HSE06_percent": 8}}, "²⁹Si": {"I": "1/2", "γ/2π_MHz/T": -8.465, "natural_abundance_percent": 4.6832, "tests_on_radicals": {"with s-like spin": {"all_electron_a_in_HSE06_MHz": -416, "VASP's_error_percent": {"HSE06": 1, "r²SCAN": -5, "PBEsol": 2}}, "with pure p spin": {"all_electron_a_in_HSE06_MHz": -145, "VASP's_error_percent": {"HSE06": 3, "r²SCAN": -15, "PBEsol": 8}}, "VASP's_error_in_b_in_HSE06_percent": -1}}, "¹⁷O": {"I": "5/2", "γ/2π_MHz/T": -5.774, "Q_barn": -0.0256, "natural_abundance_percent": 0.038, "tests_on_radicals": {"with s-like spin": {"all_electron_a_in_HSE06_MHz": -275, "VASP's_error_percent": {"HSE06": 3, "r²SCAN": 15, "PBEsol": 6}}, "with pure p spin": {"all_electron_a_in_HSE06_MHz": -58.8, "VASP's_error_percent": {"HSE06": 5, "r²SCAN": 69, "PBEsol": 19}}, "VASP's_error_in_b_in_HSE06_percent": 2}}, "¹⁷⁷Hf": {"I": "7/2", "γ/2π_MHz/T": 1.728, "Q_barn": 3.37, "natural_abundance_percent": 18.6, "tests_on_radicals": {"with pure d spin": "none", "with s-like spin": {"all_electron_a_in_HSE06_MHz": 511, "VASP's_error_percent": {"HSE06": 10, "r²SCAN": 10, "PBEsol": 12}}, "VASP's_error_in_b_in_HSE06_percent": -7}}}, "about_the_shells": "No symmetry was imposed on the runs. The approximate point group has those of the crystal's operations that keep the nearby atoms within 0.07 Å (0.2 Å in a flexible network, if its bonds match), and the main spins and their couplings within 15%, in HSE06 or on a mesh if one was run. Spins and tensors are averaged over it, since the supercell and its k-point often have less symmetry than the defect. Where they split like nuclei by more than that, the group found is too low. A shell is the nuclei of one element that lie about as far from the defect's middle and whose principal values match within about 5% of the largest, by symmetry or by chance. Its values are their mean, and its place, neighbours and axis are those of one of them. Only the defect's own atoms, those with the most spin and the most strongly coupled are given, and none that lies nearly as close to the defect's image in the next cell. The values are for one frozen structure, whose spin can be gathered on fewer atoms than ESR finds. A real centre that hops or tunnels between like distortions shows their average, and one on another of the host's sites may differ.", "approximate_point_group": "Cs", "shells": [{"nucleus": "¹⁴N", "count": 1, "role": "the defect's own and the one with the most spin in HSE06", "place_Å": "0.00 0.70 -1.14", "neighbours": "1 Si at 1.77 Å, 1 Hf at 2.23 Å and 1 Y at 2.68 Å", "spin_on_each_atom": {"HSE06": 1.688, "DD-PBE0": 1.699, "r²SCAN": 1.629, "PBEsol": 1.507}, "spin_in_its_sphere_in_HSE06": {"s": 0.036, "p": 1.106}, "isotropic_a_MHz": {"HSE06": 19.5, "DD-PBE0": 19.8, "r²SCAN": 44.0, "PBEsol": 16.1}, "core's_part_of_a_in_HSE06_MHz": -41.4, "axial_b_MHz": {"HSE06": -20.9, "DD-PBE0": -21.1, "r²SCAN": -20.4, "PBEsol": -18.3}, "principal_values_in_HSE06_MHz": [41.7, 39.1, -22.4], "axis_of_b_in_HSE06": "0.00 0.86 0.52", "quadrupole_coupling_eQVzz/h_MHz": {"HSE06": -5.34, "DD-PBE0": -5.4, "r²SCAN": -5.08, "PBEsol": -4.57}, "η_in_HSE06": 0.0}, {"nucleus": "⁸⁹Y", "count": 1, "role": "the defect's own", "place_Å": "0.00 -0.70 1.14", "from_the_nearest_atom_with_the_most_spin_Å": 2.68, "neighbours": "7 O at 2.19 to 2.38 Å and 1 N at 2.68 Å", "spin_on_each_atom": {"HSE06": 0.013, "DD-PBE0": 0.013, "r²SCAN": 0.012, "PBEsol": 0.015}, "spin_in_its_sphere_in_HSE06": {"s": -0.001, "p": 0.007, "d": 0.008, "f": 0.003}, "isotropic_a_MHz": {"HSE06": 0.57, "DD-PBE0": 0.49, "r²SCAN": 1.13, "PBEsol": 1.12}, "axial_b_MHz": {"HSE06": -1.22, "DD-PBE0": -1.22, "r²SCAN": -1.3, "PBEsol": -1.21}, "principal_values_in_HSE06_MHz": [-1.87, 1.8, 1.78], "axis_of_b_in_HSE06": "0.00 -0.65 0.76"}, {"nucleus": "²⁹Si", "count": 1, "place_Å": "0.00 -0.82 -2.06", "from_the_nearest_atom_with_the_most_spin_Å": 1.77, "neighbours": "3 O at 1.58 to 1.60 Å and 1 N at 1.77 Å", "spin_on_each_atom": {"HSE06": 0.001, "DD-PBE0": 0.001, "r²SCAN": -0.006, "PBEsol": 0.002}, "spin_in_its_sphere_in_HSE06": {"s": -0.006, "p": -0.015, "d": 0.004}, "isotropic_a_MHz": {"HSE06": 25.1, "DD-PBE0": 25.3, "r²SCAN": 27.6, "PBEsol": 23.7}, "axial_b_MHz": {"HSE06": -0.34, "DD-PBE0": -0.33, "r²SCAN": -0.12, "PBEsol": -0.32}, "principal_values_in_HSE06_MHz": [25.5, 25.4, 24.4], "axis_of_b_in_HSE06": "0.00 0.84 0.54"}, {"nucleus": "¹⁷O", "count": 2, "place_Å": "-1.21 2.64 -2.34", "from_the_nearest_atom_with_the_most_spin_Å": 2.59, "neighbours": "1 Si at 1.63 Å and 2 Hf at 2.13 to 2.29 Å", "spin_on_each_atom": {"HSE06": 0.064, "DD-PBE0": 0.062, "r²SCAN": 0.074, "PBEsol": 0.089}, "spin_in_its_sphere_in_HSE06": {"s": 0.003, "p": 0.057}, "isotropic_a_MHz": {"HSE06": -8.81, "DD-PBE0": -8.88, "r²SCAN": -10.5, "PBEsol": -7.42}, "core's_part_of_a_in_HSE06_MHz": 4.68, "axial_b_MHz": {"HSE06": -5.97, "DD-PBE0": -5.82, "r²SCAN": -6.8, "PBEsol": -7.53}, "principal_values_in_HSE06_MHz": [-20.7, -2.91, -2.77], "axis_of_b_in_HSE06": "-0.33 0.84 -0.42", "quadrupole_coupling_eQVzz/h_MHz": {"HSE06": -2.49, "DD-PBE0": -2.51, "r²SCAN": -2.26, "PBEsol": -2.09}, "η_in_HSE06": 0.78}, {"nucleus": "¹⁷⁷Hf", "count": 1, "place_Å": "0.00 2.80 -0.39", "from_the_nearest_atom_with_the_most_spin_Å": 2.23, "neighbours": "7 O at 2.04 to 2.30 Å and 1 N at 2.23 Å", "spin_on_each_atom": {"HSE06": -0.017, "DD-PBE0": -0.017, "r²SCAN": -0.02, "PBEsol": -0.015}, "spin_in_its_sphere_in_HSE06": {"s": -0.001, "p": -0.002, "d": -0.017}, "isotropic_a_MHz": {"HSE06": -15.9, "DD-PBE0": -16.1, "r²SCAN": -18.3, "PBEsol": -14.2}, "axial_b_MHz": {"HSE06": -0.71, "DD-PBE0": -0.74, "r²SCAN": -0.81, "PBEsol": -0.53}, "principal_values_in_HSE06_MHz": [-17.4, -15.5, -14.9], "axis_of_b_in_HSE06": "0.00 0.95 0.30"}, {"nucleus": "¹⁷O", "count": 1, "place_Å": "0.00 -1.90 -0.91", "from_the_nearest_atom_with_the_most_spin_Å": 2.61, "neighbours": "1 Si at 1.58 Å, 1 Hf at 2.13 Å and 1 Y at 2.38 Å", "spin_on_each_atom": {"HSE06": 0.041, "DD-PBE0": 0.04, "r²SCAN": 0.048, "PBEsol": 0.058}, "spin_in_its_sphere_in_HSE06": {"s": 0.001, "p": 0.036}, "isotropic_a_MHz": {"HSE06": -2.9, "DD-PBE0": -2.95, "r²SCAN": -3.71, "PBEsol": -1.69}, "core's_part_of_a_in_HSE06_MHz": 3.04, "axial_b_MHz": {"HSE06": -2.71, "DD-PBE0": -2.66, "r²SCAN": -3.07, "PBEsol": -3.26}, "principal_values_in_HSE06_MHz": [-8.32, -1.52, 1.15], "axis_of_b_in_HSE06": "0.00 0.96 0.28", "quadrupole_coupling_eQVzz/h_MHz": {"HSE06": -3.14, "DD-PBE0": -3.16, "r²SCAN": -2.88, "PBEsol": -2.69}, "η_in_HSE06": 0.54}, {"nucleus": "¹⁷O", "count": 2, "place_Å": "1.23 -0.72 -3.08", "from_the_nearest_atom_with_the_most_spin_Å": 2.7, "neighbours": "1 Si at 1.60 Å and 2 Hf at 2.12 to 2.27 Å", "spin_on_each_atom": {"HSE06": 0.031, "DD-PBE0": 0.03, "r²SCAN": 0.038, "PBEsol": 0.046}, "spin_in_its_sphere_in_HSE06": {"s": 0.001, "p": 0.028}, "isotropic_a_MHz": {"HSE06": -1.92, "DD-PBE0": -1.97, "r²SCAN": -2.51, "PBEsol": -1.0}, "core's_part_of_a_in_HSE06_MHz": 2.38, "axial_b_MHz": {"HSE06": -2.97, "DD-PBE0": -2.9, "r²SCAN": -3.51, "PBEsol": -3.84}, "principal_values_in_HSE06_MHz": [-7.85, 1.27, 0.83], "axis_of_b_in_HSE06": "-0.19 0.78 0.60", "quadrupole_coupling_eQVzz/h_MHz": {"HSE06": -2.52, "DD-PBE0": -2.53, "r²SCAN": -2.26, "PBEsol": -2.09}, "η_in_HSE06": 0.98}, {"nucleus": "¹⁷O", "count": 1, "place_Å": "0.00 1.54 1.39", "from_the_nearest_atom_with_the_most_spin_Å": 2.67, "neighbours": "1 Si at 1.62 Å, 1 Hf at 2.18 Å and 1 Y at 2.25 Å", "spin_on_each_atom": {"HSE06": 0.018, "DD-PBE0": 0.018, "r²SCAN": 0.021, "PBEsol": 0.025}, "spin_in_its_sphere_in_HSE06": {"s": 0.001, "p": 0.015}, "isotropic_a_MHz": {"HSE06": -4.65, "DD-PBE0": -4.68, "r²SCAN": -4.88, "PBEsol": -3.83}, "core's_part_of_a_in_HSE06_MHz": 1.2, "axial_b_MHz": {"HSE06": -1.56, "DD-PBE0": -1.53, "r²SCAN": -1.7, "PBEsol": -1.82}, "principal_values_in_HSE06_MHz": [-7.76, -3.37, -2.82], "axis_of_b_in_HSE06": "0.00 0.05 1.00", "quadrupole_coupling_eQVzz/h_MHz": {"HSE06": -3.04, "DD-PBE0": -3.04, "r²SCAN": -2.91, "PBEsol": -2.81}, "η_in_HSE06": 0.72}], "zero_field_splitting": {"about": "It's for H = D(Sz² − S(S+1)/3) + E(Sx² − Sy²), and has only the electrons' magnetic dipole interaction, in one spin-polarised determinant. That leaves out spin–orbit coupling, which matters beside heavier atoms, or where two spins share one atom or a diatomic. It isn't corrected for spin contamination, which can change it by tens of per cent. A D or an E under about 150 MHz can be wholly the supercell's, and where E is near D/3, D's sign means little. Unless symmetry makes it zero, a small E beside a large D is rough, and is given only as a bound. It missed its check against 8 measured centres in diamond, SiC and h-BN: HSE06's median error in D's size was 42%, with 6 too large, and PBEsol's was 23%.", "D_MHz": {"HSE06": 45584, "DD-PBE0": 46209, "r²SCAN": 44505, "PBEsol": 35149}, "size_of_E_MHz": {"HSE06": "under 480", "DD-PBE0": "under 480", "r²SCAN": "under 550", "PBEsol": "under 380"}, "axis_in_HSE06": "0.00 0.86 0.52"}, "agreement_between_methods": {"about": "Each is against HSE06. The overlap is 1 − Σ|s − s′|/Σ(|s| + |s′|) over all atoms, and is 1 where their spins are the same. The counts and the mean are over the shells above that have a principal value of 5 MHz or more in HSE06, and the mean is of the changes' sizes, in the principal value whose axis lies nearest to that of HSE06's largest. DD-PBE0 has nearly HSE06's share of exact exchange in this host, so their agreement is little test.", "DD-PBE0": {"overlap_of_the_atoms'_spins": 0.99, "shells_with_the_same_sign_of_a": "7 of 7", "same_strongest_shell": true, "mean_change_in_the_largest_principal_value_percent": 1}, "r²SCAN": {"overlap_of_the_atoms'_spins": 0.97, "shells_with_the_same_sign_of_a": "7 of 7", "same_strongest_shell": true, "mean_change_in_the_largest_principal_value_percent": 21}, "PBEsol": {"overlap_of_the_atoms'_spins": 0.91, "shells_with_the_same_sign_of_a": "7 of 7", "same_strongest_shell": true, "mean_change_in_the_largest_principal_value_percent": 8}}, "host_crystal": {"space_group": "I4_1/amd", "primitive_cell_Å": ["3.2906 3.2906 2.9854", "-3.2906 -3.2906 2.9854", "3.2906 -3.2906 -2.9854"], "supercell_matrix": [[3, 1, 1], [-1, 0, 2], [-2, -3, -2]], "nearest_image_Å": 13.7}, "run_times": ["a rough start in PBEsol or PBEsol+U, an HSE06 relaxation, and the couplings in HSE06 and then in the three other methods, in VASP (180 atoms): 15,266 s on 16 vCPUs (AMD EPYC).", "a rough start in PBEsol or PBEsol+U and an HSE06 relaxation of the other state, in VASP (180 atoms): 7,625 s on 16 vCPUs (Intel Xeon)."]}